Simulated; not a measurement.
{"material": "amorphous SiO₂/largely crystalline HfO₂ with an oxide layer of 75% Sc and 25% Ag", "family": "dipole layers between amorphous silica and largely crystalline hafnia", "design": {"dopant": "Sc", "codopant": "Ag", "share": 25}, "added_cations_1e14_per_cm2": {"Ag": 1.81, "Sc": 5.44}, "method": "Learned potentials made this structure. NEP89 quenched the two films, and PET-MAD relaxed them, and then, with every mass set to 25 u, melted the middle of the stack at 5000 K, held it at 3200 K for 4.5 ps, cooled it to 1400 K in 9 ps and then to 100 K, and relaxed it. r²SCAN at 500 eV (PAW, Γ point, dipole correction) then relaxed it for up to 12 steps, towards 0.12 eV/Å. Atoms tagged 0 stayed where the potentials put them, and those tagged 2 moved as one body. The undoped stacks' and crystalline oxides' values were calculated beforehand in the DFT code, with the same PAW files. A threshold shift is the vacuum step of a blank, which is the same stack with a layer of HfO₂, less this stack's.", "check_against_measurements": "This method missed its check: for six elements, differences between mean shifts were 0.32 V off, where 0.25 was allowed and predicting no change gives 0.44. That supports a large change's direction, and not its size. The other quantities are unchecked. No measured shift was compared for Ag. Measured with Sc alone, in other stacks: −0.05 V for a whole film of its oxide, with fixed charge taken out (Adachi et al., ECS Transactions 11(4), 157, 2007).", "limits": "There is no silicon channel, gate metal or fixed charge, and the layer was put at the interface by hand. The potentials have no explicit long-range electrostatics. PET-MAD's energies favour large dipoles more than r²SCAN's do, so it probably exaggerates differences between layers. The slab's free faces can set its gap. The melt's height is fixed by an assumed volume for each oxide, which the added thickness mostly repeats.", "note": "This is one small glass. Its step scatters from glass to glass by 0.6 to 1.2 V, depending on the layer, so only the mean of many is a prediction. A state's shares are as the DFT code divides it among the atoms, and another division would give other shares.", "zero_of_the_shifts": "The blank only adds HfO₂ to HfO₂, which should shift nothing, yet its vacuum step lies 0.26 ± 0.05 V from that of the stack with no layer, for an unknown cause. So the zero of these shifts is unsure by about that much, and those from the blank were mostly more negative than the measured ones.", "threshold_shift_of_all_cells_V": {"mean": -0.388, "standard_error": 0.074, "cells": 125, "mean_from_the_stack_with_no_layer": -0.122}, "r2SCAN": {"vacuum_step_hafnia_less_silica_eV": -0.401, "slab_gap_eV": 3.065, "highest_filled_state_shares": {"O": 0.94, "Si": 0.0, "Hf": 0.05, "Ag": 0.0, "Sc": 0.0}, "lowest_empty_state_shares": {"O": 0.45, "Si": 0.04, "Hf": 0.03, "Ag": 0.32, "Sc": 0.15}, "threshold_shift_V": -1.239, "largest_force_left_eV_per_angstrom": 0.09, "dopants": {"Ag": {"effective_coordination_number": 2.29, "oxygen_bond_angstrom": 2.23, "share_of_its_oxygens_on_Si": 0.6, "share_of_its_oxygens_on_Hf": 0.2}, "Sc": {"effective_coordination_number": 4.17, "oxygen_bond_angstrom": 2.031, "share_of_its_oxygens_on_Si": 0.36, "share_of_its_oxygens_on_Hf": 0.64}}, "Si_O_Si_bridges": 43, "oxygens_on_one_Si": 10, "O_O_bonds": 0}, "HSE06_on_that_structure": {"vacuum_step_hafnia_less_silica_eV": -0.428, "slab_gap_eV": 4.105}, "structure_from_the_learned_potentials": {"cell_angstrom": [10.5, 10.5, 29.0], "elements": "O O Si O Si O Si O O O O Si O Si O O Si O O O O O O Si O O O O Si O O O Si Si Si O O Si O O Si O Si O O Si Si O O Si O Si Si O Si Si O O O O O O O O O O O Si O O Si Si O O Hf Hf O O O Hf Hf O O O O Hf Hf O Hf O Hf Hf O O O O O O O Hf Hf O O O O O O O O O Hf Hf O O O Hf Hf O O Hf O Hf O O O O Hf O Hf Hf O Hf Hf O O O O O Hf O Hf O O O Ag Sc O Ag Sc O O Sc O Sc O Sc O O Sc O O O", "tags": "000011001110110101010000001100001000010110110011101011110100011001001010111221221112122122212111212211112111122112121222212221112221122212121221111111111111111111", "positions_angstrom": [[2.664, 7.051, 7.624], [5.564, 3.476, 8.096], [6.219, 0.589, 7.126], [2.446, 10.055, 9.036], [3.014, 3.953, 13.641], [5.978, 0.555, 10.531], [6.163, 3.412, 6.595], [1.375, 8.033, 5.592], [6.629, 0.073, 14.398], [6.738, 6.87, 10.243], [8.355, 10.088, 10.5], [8.824, 4.387, 7.413], [5.012, 5.838, 11.922], [5.334, 4.234, 11.784], [7.292, 1.156, 8.238], [9.93, 8.194, 11.836], [5.41, 6.345, 6.102], [4.112, 7.202, 9.921], [6.736, 7.254, 5.792], [1.23, 7.726, 10.009], [0.376, 8.959, 7.843], [8.032, 5.595, 8.093], [9.531, 3.603, 8.654], [0.558, 3.048, 8.676], [3.46, 4.846, 8.674], [6.916, 9.828, 6.391], [6.919, 1.698, 18.026], [8.119, 2.214, 10.36], [0.179, 8.973, 6.245], [4.008, 6.889, 5.408], [3.392, 2.081, 8.696], [5.607, 4.732, 5.778], [0.546, 3.94, 11.659], [7.649, 8.38, 6.583], [3.836, 6.4, 8.551], [9.908, 4.815, 6.273], [5.872, 1.86, 6.129], [9.686, 9.81, 11.438], [5.21, 6.528, 7.7], [0.553, 5.621, 11.584], [8.044, 2.882, 11.825], [7.77, 8.082, 8.194], [5.337, 7.163, 10.999], [9.329, 6.643, 9.89], [9.162, 8.438, 5.946], [3.307, 0.58, 8.073], [7.918, 6.8, 9.138], [7.514, 1.748, 12.821], [0.423, 10.149, 10.399], [0.934, 4.253, 6.167], [1.688, 3.432, 12.75], [4.21, 3.451, 8.96], [7.416, 0.842, 9.866], [5.01, 8.641, 14.948], [1.111, 9.185, 9.264], [6.539, 9.12, 15.164], [0.987, 2.714, 5.546], [4.694, 3.536, 10.486], [1.383, 4.032, 7.697], [1.86, 5.415, 5.534], [4.829, 0.07, 7.822], [1.008, 3.203, 10.25], [9.8, 0.16, 12.768], [2.594, 0.757, 6.618], [7.766, 3.491, 6.614], [4.457, 3.539, 12.951], [0.278, 0.039, 5.738], [2.464, 6.873, 6.004], [5.24, 8.354, 12.079], [0.528, 1.597, 7.927], [0.028, 7.022, 10.864], [1.073, 1.298, 6.397], [4.944, 6.83, 19.952], [2.148, 3.32, 19.534], [7.967, 3.106, 16.884], [2.439, 8.654, 23.172], [0.969, 8.656, 21.778], [2.007, 9.134, 17.792], [8.94, 8.665, 21.571], [2.441, 1.652, 23.171], [9.103, 8.432, 16.044], [4.818, 10.204, 19.832], [7.73, 8.204, 14.556], [1.294, 10.405, 23.592], [10.462, 7.014, 15.895], [2.44, 5.15, 23.169], [10.357, 3.403, 22.056], [10.124, 3.338, 19.926], [7.694, 5.155, 23.156], [3.738, 6.902, 23.541], [5.103, 6.904, 22.066], [0.322, 10.499, 17.821], [3.737, 10.403, 23.546], [4.91, 3.832, 19.95], [5.392, 5.819, 14.79], [2.809, 5.548, 13.664], [8.94, 1.654, 21.574], [9.495, 1.774, 17.871], [0.972, 5.152, 21.773], [5.101, 10.404, 22.068], [3.734, 8.39, 19.495], [7.656, 6.562, 19.224], [1.51, 1.493, 17.416], [3.385, 3.3, 15.105], [3.686, 8.658, 21.586], [4.369, 5.169, 17.856], [7.584, 10.148, 19.398], [6.109, 2.858, 15.643], [4.182, 0.663, 13.158], [6.216, 8.655, 21.772], [5.104, 3.403, 22.065], [0.766, 3.195, 18.142], [7.606, 3.742, 19.459], [6.218, 1.652, 21.779], [6.934, 4.088, 11.849], [10.359, 6.904, 22.054], [1.5, 6.967, 17.256], [8.991, 6.907, 23.524], [6.548, 10.402, 23.59], [7.693, 8.655, 23.157], [8.944, 5.156, 21.571], [6.134, 5.158, 19.069], [1.293, 3.404, 23.592], [8.989, 10.407, 23.534], [3.69, 1.651, 21.585], [10.154, 0.1, 19.768], [8.449, 1.533, 19.552], [10.145, 6.841, 19.956], [7.695, 1.653, 23.161], [10.355, 10.407, 22.058], [3.738, 3.399, 23.541], [5.028, 4.479, 16.092], [5.946, 10.421, 18.176], [6.218, 5.155, 21.771], [6.548, 3.407, 23.587], [1.296, 6.901, 23.587], [2.828, 7.37, 15.83], [8.988, 3.406, 23.527], [9.159, 5.139, 19.437], [3.69, 5.15, 21.585], [3.154, 4.925, 19.498], [0.972, 1.655, 21.776], [6.55, 6.906, 23.585], [6.769, 4.796, 17.137], [2.483, 0.818, 11.751], [5.765, 10.398, 12.356], [9.551, 3.51, 12.108], [0.713, 6.211, 14.067], [8.685, 8.335, 19.58], [2.389, 6.909, 19.188], [4.767, 8.63, 17.811], [4.214, 6.998, 13.983], [1.64, 5.009, 17.607], [4.846, 1.548, 14.882], [9.522, 4.392, 17.575], [3.576, 9.216, 16.407], [4.632, 0.466, 16.526], [7.115, 9.294, 16.707], [8.687, 0.916, 14.276], [9.908, 10.188, 15.834], [9.766, 8.561, 17.923], [8.867, 2.532, 15.271]]}, "structure_after_r2SCAN": {"cell_angstrom": [10.5, 10.5, 29.0], "elements": "O O Si O Si O Si O O O O Si O Si O O Si O O O O O O Si O O O O Si O O O Si Si Si O O Si O O Si O Si O O Si Si O O Si O Si Si O Si Si O O O O O O O O O O O Si O O Si Si O O Hf Hf O O O Hf Hf O O O O Hf Hf O Hf O Hf Hf O O O O O O O Hf Hf O O O O O O O O O Hf Hf O O O Hf Hf O O Hf O Hf O O O O Hf O Hf Hf O Hf Hf O O O O O Hf O Hf O O O Ag Sc O Ag Sc O O Sc O Sc O Sc O O Sc O O O", "tags": "000011001110110101010000001100001000010110110011101011110100011001001010111221221112122122212111212211112111122112121222212221112221122212121221111111111111111111", "positions_angstrom": [[2.664, 7.051, 7.624], [5.564, 3.476, 8.096], [6.219, 0.589, 7.126], [2.446, 10.055, 9.036], [2.852, 3.922, 13.596], [5.866, 0.635, 10.491], [6.163, 3.412, 6.595], [1.375, 8.033, 5.592], [6.312, 0.086, 14.334], [6.7, 6.835, 10.23], [8.261, 10.196, 10.602], [8.824, 4.387, 7.413], [4.969, 5.896, 11.965], [5.256, 4.278, 11.82], [7.292, 1.156, 8.238], [9.878, 8.252, 11.829], [5.41, 6.345, 6.102], [4.085, 7.196, 9.919], [6.736, 7.254, 5.792], [1.21, 7.761, 10.039], [0.376, 8.959, 7.843], [8.032, 5.595, 8.093], [9.531, 3.603, 8.654], [0.558, 3.048, 8.676], [3.46, 4.846, 8.674], [6.916, 9.828, 6.391], [6.536, 1.519, 18.016], [7.961, 2.334, 10.329], [0.179, 8.973, 6.245], [4.008, 6.889, 5.408], [3.392, 2.081, 8.696], [5.607, 4.732, 5.778], [0.455, 3.953, 11.627], [7.649, 8.38, 6.583], [3.836, 6.4, 8.551], [9.908, 4.815, 6.273], [5.872, 1.86, 6.129], [9.656, 9.863, 11.402], [5.21, 6.528, 7.7], [0.479, 5.637, 11.569], [7.954, 2.9, 11.836], [7.77, 8.082, 8.194], [5.312, 7.19, 10.996], [9.298, 6.679, 9.896], [9.162, 8.438, 5.946], [3.307, 0.58, 8.073], [7.893, 6.798, 9.139], [7.49, 1.674, 12.753], [0.293, 10.165, 10.283], [0.934, 4.253, 6.167], [1.53, 3.394, 12.746], [4.21, 3.451, 8.96], [7.329, 0.91, 9.885], [4.647, 8.661, 14.864], [1.099, 9.21, 9.261], [6.186, 9.12, 15.078], [0.987, 2.714, 5.546], [4.721, 3.594, 10.476], [1.383, 4.032, 7.697], [1.86, 5.415, 5.534], [4.829, 0.07, 7.822], [0.97, 3.24, 10.241], [9.941, 0.226, 12.738], [2.594, 0.757, 6.618], [7.766, 3.491, 6.614], [4.311, 3.58, 12.925], [0.278, 0.039, 5.738], [2.464, 6.873, 6.004], [5.227, 8.455, 11.968], [0.528, 1.597, 7.927], [-0.01, 7.063, 10.873], [1.073, 1.298, 6.397], [4.579, 6.615, 19.936], [1.779, 3.127, 19.493], [7.627, 2.916, 16.896], [2.054, 8.437, 23.159], [0.584, 8.44, 21.766], [1.538, 8.913, 17.647], [8.554, 8.448, 21.558], [2.056, 1.435, 23.158], [8.713, 8.282, 15.981], [4.434, 9.991, 19.826], [7.367, 8.199, 14.454], [0.908, 10.188, 23.58], [10.136, 6.9, 15.884], [2.055, 4.933, 23.156], [9.972, 3.186, 22.043], [9.768, 3.137, 19.911], [7.309, 4.939, 23.143], [3.353, 6.686, 23.529], [4.718, 6.688, 22.053], [-0.09, 10.296, 17.798], [3.352, 10.186, 23.534], [4.526, 3.619, 19.937], [5.185, 5.786, 14.869], [2.608, 5.51, 13.611], [8.555, 1.438, 21.561], [9.105, 1.57, 17.86], [0.587, 4.936, 21.76], [4.716, 10.187, 22.056], [3.406, 8.169, 19.491], [7.276, 6.34, 19.273], [1.123, 1.277, 17.362], [3.16, 3.237, 15.052], [3.3, 8.441, 21.573], [4.038, 4.963, 17.842], [7.176, 9.964, 19.407], [5.834, 2.735, 15.628], [3.843, 0.647, 13.167], [5.83, 8.439, 21.76], [4.719, 3.187, 22.053], [0.414, 2.986, 18.099], [7.26, 3.509, 19.44], [5.832, 1.436, 21.766], [6.844, 4.09, 11.997], [9.974, 6.688, 22.042], [1.232, 6.736, 17.165], [8.605, 6.691, 23.511], [6.162, 10.186, 23.578], [7.307, 8.439, 23.145], [8.558, 4.94, 21.558], [5.787, 4.929, 19.095], [0.908, 3.188, 23.58], [8.604, 10.19, 23.521], [3.304, 1.434, 21.572], [9.787, -0.1, 19.753], [8.066, 1.335, 19.552], [9.77, 6.657, 19.916], [7.31, 1.436, 23.149], [9.97, 10.19, 22.046], [3.352, 3.183, 23.529], [4.777, 4.376, 16.087], [5.562, 10.259, 18.169], [5.832, 4.939, 21.759], [6.163, 3.191, 23.574], [0.911, 6.685, 23.574], [2.579, 7.2, 15.768], [8.603, 3.189, 23.514], [8.816, 4.937, 19.437], [3.304, 4.934, 21.573], [2.799, 4.716, 19.475], [0.586, 1.439, 21.764], [6.164, 6.69, 23.573], [6.47, 4.63, 17.171], [1.702, 0.516, 12.884], [5.476, 10.47, 12.288], [9.461, 3.53, 12.081], [0.502, 6.105, 14.088], [8.254, 8.13, 19.581], [2.055, 6.712, 19.095], [4.37, 8.475, 17.775], [3.994, 6.916, 14.025], [1.314, 4.778, 17.503], [4.531, 1.432, 14.927], [9.184, 4.204, 17.57], [3.186, 9.105, 16.381], [4.245, 0.344, 16.541], [6.717, 9.217, 16.63], [8.518, 0.809, 14.252], [9.564, 10.008, 15.736], [9.198, 8.485, 17.874], [8.605, 2.361, 15.296]]}, "run_times": ["melt and quench of 2 cells with the learned potential PET-MAD, 64 runs (162 atoms): 1,986 to 4,595 s each on 4 vCPUs (AMD EPYC, Intel Xeon).", "r²SCAN relaxation, 125 runs (162 atoms): 136 to 668 s each on 16 vCPUs (AMD EPYC, Intel Xeon).", "HSE06 single point, 4 runs (162 atoms): 524 to 683 s each on 16 vCPUs (AMD EPYC)."]}